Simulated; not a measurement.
{"formula": "Gd2W3O12", "space_group": "Pbcn", "property": "orbital make-up of the electronic states", "method": {"name": "r²SCAN, with Löwdin's projections of the states", "program": "our DFT code", "known_error": "In our tests on 61 crystals, our DFT code and VASP agreed within 0.05 eV on a centre and 1 point on a share nine times in ten, but another choice of orbitals often changes a share by 10 to 60% of itself, and typically moves a centre by 0.1 eV, or by 0.3 for an early metal's d and 0.7 for a metal's p."}, "notes": ["Our DFT code projects the states on free atoms' orbitals, made orthogonal by Löwdin's method, and our own script averages over energy, so counts and shares are approximate.", "A shell's centre is the mean energy of the middle 80% of its filled states, over all its element's atoms, and its marks are the means around their 10% and 90% points. Its count includes its share of the bonds, so a formally empty shell has one too.", "What a shell has below the lowest energy that is counted, as in the 2s bands of N, O and F, is left out, so its count can be short.", "r²SCAN puts Gd's filled 4f states about 3 eV too high, and its empty ones too low.", "Energies are from the valence-band top, and states are counted down to −12 eV. A shell may have gaps between its marks, so its centre is a mean and needn't be a level. Weight in a distant band can pull a mark far out, and the centre too.", "The shares of the highest filled and the lowest empty state are means over any states that are degenerate with them. Those within 0.3 eV can differ, since a flatter band nearby can outweigh that state.", "The rest of the states lies in shells that aren't named, such as most elements' outer s, or in no orbital, as between the atoms. Most metals' empty p shells aren't projected on, so their neighbours' counts and shares take in part of that weight.", "The d shell of Gd is wide enough to take in part of the neighbours' states, so its weight in the filled states can be too high.", "These states are calculated without spin–orbit coupling, which would split Gd 4f and W 5d.", "The remaining notes are on the crystal's structure and ground state.", "In a wide-gap oxide of Ti, V, Nb, Ta, Mo or W, the gap in r²SCAN is typically 0 to 15% below the measured edge of absorption, by our tests.", "r²SCAN can choose the wrong magnetic order, or give one to a crystal that really has none."], "caution": "The crystal's structure or ground state is in some doubt; see the notes after the results.", "structure": {"cell": {"a": 14.229, "b": 10.164, "c": 10.267}, "sites": [["Gd", "8d", 0.1178, 0.2492, 0.0312], ["W", "4c", 0, 0.9749, 0.25], ["W", "8d", 0.1425, 0.3905, 0.3851], ["O", "8d", 0.0343, 0.3191, 0.4329], ["O", "8d", 0.0611, 0.1256, 0.8631], ["O", "8d", 0.0818, 0.0762, 0.1665], ["O", "8d", 0.1384, 0.4371, 0.9127], ["O", "8d", 0.1607, 0.3601, 0.2167], ["O", "8d", 0.2353, 0.32, 0.4775]], "relaxed_in": "r²SCAN", "starting_structure": "a calculated one from the Materials Project"}, "values": {"filled_shells": {"Gd 5d": {"electrons_per_atom": 1.0, "centre_eV": -2.39, "lower_mark_eV": -3.8, "upper_mark_eV": -0.7}, "Gd 4f": {"electrons_per_atom": 7.1, "centre_eV": -1.55, "lower_mark_eV": -2.0, "upper_mark_eV": -0.9}, "W 5d": {"electrons_per_atom": 3.1, "centre_eV": -3.18, "lower_mark_eV": -3.8, "upper_mark_eV": -2.5}, "O 2p": {"electrons_per_atom": 4.8, "centre_eV": -1.62, "lower_mark_eV": -3.5, "upper_mark_eV": -0.2}}, "shares_within_0.3_eV_of_the_valence_band_top_percent": {"O 2p": 95, "Gd 4f": 4, "the rest": 1}, "shares_within_0.3_eV_of_the_conduction_band_bottom_percent": {"W 5d": 39, "Gd 4f": 26, "Gd 5d": 16, "O 2p": 16, "the rest": 3}, "shares_of_the_highest_filled_state_percent": {"O 2p": 98, "Gd 4f": 1, "the rest": 1}, "shares_of_the_lowest_empty_state_percent": {"W 5d": 49, "Gd 5d": 28, "O 2p": 16, "Gd 4f": 5, "the rest": 2}}, "ground_state": {"method": "r²SCAN", "program": "our DFT code", "energy_above_hull_meV_per_atom": 32, "magnetic_order": "antiferromagnetic", "kind_of_order_is_decided_in_this_method": false}, "notes_on_the_results": {"notes": ["The remaining notes are on the crystal's structure and ground state.", "The crystal's relaxation began in space group P2_1/c with 68 atoms in the primitive cell, and ended within 0.03 Å of the higher symmetry of space group Pbcn.", "The crystal lies 32 meV per atom above another structure of this formula, one from the Materials Project in space group C2/c.", "The magnetic order is undecided, since the lowest states are too close to rank with confidence."]}, "run_times": {"this_property": ["Our DFT code, r²SCAN single point with density of states (68 atoms, 3×3×3 k-mesh, 144-point k-mesh for the density of states, spin-polarised): 45 min on 16 vCPUs (AMD EPYC)."]}}